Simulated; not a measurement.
{"formula": "Ag2Ga2GeO6", "space_group": "C2/m", "property": "large polarons", "method": {"name": "r²SCAN, by Fröhlich's model and Feynman's solution of it, from the band masses, the Born charges and the vibrations at Γ", "program": "dft", "known_error": "In our tests on six simple semiconductors and halides, the electrons' coupling lay within 20% of the value that follows from measurements in five (listed by Devreese, arXiv:cond-mat/0004497) and was half of it in CuCl (whose measured phonon we took from memory), and holes, edges of d or f bands and compounds of Pb, Bi or Po weren't tested."}, "notes": ["Masses are in electron masses, at the polar phonons' energy from each band edge, and α is the Fröhlich coupling. The model leaves out short-range forces, which can trap a carrier whatever its α.", "Here k is in the reciprocal vectors of the cell that is given.", "The remaining notes are on the crystal's structure and ground state.", "r²SCAN puts Cu's and Ag's filled d levels too high, so such a compound's gap is typically 0.8 to 1.5 eV too narrow, and can close."], "caution": "Some of these results are doubtful; see the notes after them.", "values": {"electron_frohlich_coupling": 1.19, "electron_polaron_binding_meV": 80, "electron_polaron_mass_m_e": 0.5, "hole_frohlich_coupling": 2.51, "hole_polaron_binding_meV": 173, "hole_polaron_mass_m_e": 3.2, "mean_longitudinal_polar_phonon_meV": 67}, "structure": {"cell": {"a": 5.076, "b": 8.806, "c": 6.344, "beta": 101.43}, "sites": [["Ag", "4g", 0, 0.1659, 0], ["Ga", "4h", 0, 0.3377, 0.5], ["Ge", "2c", 0, 0, 0.5], ["O", "4i", 0.3538, 0, 0.6552], ["O", "8j", 0.1175, 0.1634, 0.3379]], "relaxed_in": "r²SCAN", "starting_structure": "a calculated one from the Alexandria database"}, "ground_state": {"method": "r²SCAN", "program": "dft", "energy_above_hull_meV_per_atom": 53, "magnetic_order": "none"}, "notes_on_the_results": {"notes": ["ε∞ is 4.11 and ε₀ is 8.67, and 1/ε∞ − 1/ε₀, as a mean over directions, is 0.126. The longitudinal polar modes that screen most lie between 56 and 85 meV.", "Electrons, at Γ: the conductivity mass is 0.41, and α uses ⟨√m⟩² = 0.41. Summed over the polar modes, α is 1.19, and with a mean phonon of 67 meV the length √(ħ/2mω) is 11.8 Å. The polaron is bound by 80.3 meV, and its mass is 0.50.", "Holes, at a point near k = (0.14, 0.01, −0.29): the conductivity mass is 1.9, and α uses ⟨√m⟩² = 1.9. Summed over the polar modes, α is 2.51, and with a mean phonon of 67 meV the length √(ħ/2mω) is 5.5 Å. The polaron is bound by 173 meV, and its mass is 3.2. So heavy a carrier, with so short a length, may really be a small polaron, which this model doesn't describe. At 0.30 Å⁻¹ from this edge the band is still within 0.04 eV of it, where even the heaviest fitted mass would put it 0.12 eV away. So the band is flatter along that way than the model takes it to be, or has another valley there, and these carriers' values are rough.", "With so narrow a calculated gap, ε∞ and a light band's mass can be far off, and the polarons' values with them."]}, "run_times": {"this_property": ["r²SCAN DFPT Γ-point phonons, permittivity and Born charges with their ground state (11 atoms, 180 k-points, further k-points of its own for the field's response): 1.9 min on 16 vCPUs (Intel Xeon).", "r²SCAN single point with band energies, 2 runs (11 atoms, 80 k-points): 12 s (bands at 1 k-point) and 29 s (bands at 105 k-points) on 4 vCPUs (Intel Xeon).", "r²SCAN single point with band energies (11 atoms, 80 k-points, bands at 393 k-points): 33 s on 16 vCPUs (Intel Xeon).", "Together these used 42 vCPU-minutes."]}}